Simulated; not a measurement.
{"property": "core-level binding energies and their shifts (XPS)", "surface": "bare In₀.₅Ga₀.₅As(110)", "species": "HfCl4 (hafnium tetrachloride), adsorbed whole. Its Hf is bonded to 1 As of the surface; 1 of its Cl is bonded to 1 Ga of the surface; 1 of its Cl is bonded to 1 In of the surface.", "structure_from": "r²SCAN+rVV10 in our DFT code relaxed it, after a search with a learned potential. It's the lowest structure found in which the adsorbate stays whole, and its reactions, which may lead lower, weren't searched for. In that functional it lies at -1.25 eV from the clean slab and the free adsorbate.", "series": ["Core levels after adsorption of compounds of Hf on bare In₀.₅Ga₀.₅As(110), changing the ligands", "Core levels after adsorption of the compounds MCl4 on bare In₀.₅Ga₀.₅As(110), changing the central atom M", "Core levels after adsorption of HfCl4 on the bare (110) faces of zinc-blende semiconductors, changing the compound"], "slab": "The slab was cut from the bulk crystal, with 5 atomic layers and a bare, relaxed back. The lowest 2 are held. Here its cell has 30 As, 15 In, 15 Ga, Hf and 4 Cl in all, on 1.46 nm², which makes 0.69 of the added species per nm². The alloy is modelled as ordered, with alternate cube planes of In and Ga, so that the two alternate along the face's chains.", "definition": "A binding energy is the energy that takes one electron out of that atom's core shell, with the other electrons relaxed and the nuclei held, as in the main line of an X-ray photoelectron spectrum (XPS). It counts from the clean face's vacuum level, with the substrate's own lines held where they are on the clean face, as spectra are aligned in practice. A measured spectrum counts from the sample's Fermi level, and so lies several eV lower, so it's the distances between the lines here, the substrate's included, that compare with one. A shift is this line less the other, so that a positive one is a higher binding energy. Its initial-state part is the change in the depth of the shell's Kohn–Sham level without a hole, and its final-state part is the rest, which is negative where the hole is better screened. Satellites, multiplets and vibrations are left out.", "method": "Plane-wave PAW DFT in VASP 6.6.1, in r²SCAN, HSE06 and PBEsol, all on that one structure, with a cutoff of 450 eV, real-space projectors, Gaussian smearing of 0.05 eV, a shifted 2×2 mesh, and the Coulomb kernel cut off across the vacuum. The PAW files are As_GW, In_d, Ga_d, Hf_sv_GW and Cl_GW. Each energy is the difference of two self-consistent total energies, with and without the hole (ΔSCF). The hole is spherical and has no spin, and the rest of the core is frozen. The runs have no spin. The electron leaves the slab. Our own classical correction turns the thin slab, with a hole in every cell, into a thick solid with one hole. It treats the hole as a charge in a layered dielectric (after Komsa and Pasquarello, Phys. Rev. Lett. 110, 095505, 2013), whose permittivity is the slab's own answer to a field in r²SCAN. With a hole the bands' fillings are held, with few or no empty bands, so VASP's warnings of too few bands and of their order are expected. The energy is minimised until a step gains under 3 meV, or for at most 16 steps (twice, if those still gain over 30), in PBEsol from the ground state's orbitals, and then in each other functional from the last one's. That aims at the state which grows out of the ground state, though where the hole pulls an empty level down, electrons can drift into it. HSE06 took one point of that mesh, plus r²SCAN's change from there to the whole mesh. Charges are Bader's, from critic2, and count the hole's own. They're only a rough guide to a shift, since a hole makes its atom's basin swell, and the border between two atoms of one element moves easily. So a species' gain of Bader electrons overstates what the hole draws from the slab, most of all where its atom is bonded to the surface. A bond here is a distance within about 0.4 Å of the sum of two covalent radii.", "scale": "The calculation gives only differences, so each functional is made to match one measured line of each element, which no shift depends on: Hf 4f7/2 at 14.2 eV from the Fermi level in hafnium (as given by the X-Ray Data Booklet), with HSE06 made to match r²SCAN on HfCl4 gas instead; Cl 2p3/2 at 207.39 eV in HCl gas (as given by Beach, 1985); As 3d5/2 at 41.7 eV from the Fermi level in arsenic (as given by the X-Ray Data Booklet), with HSE06 made to match r²SCAN on AsH3 gas instead; In 3d5/2 at 443.9 eV from the Fermi level in indium (as given by the X-Ray Data Booklet), with HSE06 made to match r²SCAN on InMe3 gas instead; Ga 2p3/2 at 1116.4 eV from the Fermi level in gallium (as given by the X-Ray Data Booklet), with HSE06 made to match r²SCAN on GaMe3 gas instead. ", "known_errors": "Our lab check was on bare and ended faces of Si, Ge, diamond and SiC, small organic molecules on Si and Ge, and bare III–V faces. r²SCAN missed 31 measured shifts between two lines of one element in one sample by 0.12 eV on average, or 25% of their mean size (HSE06 by 0.12 eV and PBEsol by 0.14 eV), and by 0.6 at most, and had the right sign in 24 of the 25 of 0.2 eV or more. It missed 6 distances between lines of unlike elements by 0.17 eV on average, or 0.06% (HSE06 by 0.16 eV and PBEsol by 0.24 eV), and by 0.3 at most. In a change of those from one species or surface to another it missed by 0.23 eV, or 25% of the changes' mean size. That met our own marks. It had no case like this one, with such a species on this sort of substrate, so these values' errors may be larger. A transition metal's own line in a compound is less sure: r²SCAN missed 6 measured shifts of Ti, Cr, Fe and Co between gases by 0.45 eV on average, or 18% (HSE06 by 0.30 eV). The scale of Hf, As, In and Ga is set in a metallic crystal, and carries over to other materials less well. On such scales r²SCAN's binding energies of gases were off from measurements by -0.1 to +0.1 eV for Sn, -1.2 to -0.3 eV for Ti, -1.1 to -0.3 eV for Cr, +0.3 to +0.4 eV for Fe and +0.2 to +0.9 eV for Co (at most 0.3%), and no other element was tested. A distance between such a line and another element's has that error too, and shifts between like compounds should be surer. On the molecules by which we chose the PAW files, r²SCAN's shifts differed on average from those of all-electron PySCF, whose whole core relaxes, by 0.04 eV for Hf (2%; 3 molecules; 0.25 eV in the final-state part alone), 0.09 eV for Cl (3%; 7 molecules; 0.03 eV in the final-state part alone), 0.07 eV for As (3%; 3 molecules; 0.03 eV in the final-state part alone), 0.04 eV for In (2%; 3 molecules; 0.08 eV in the final-state part alone) and 0.04 eV for Ga (2%; 4 molecules; 0.29 eV in the final-state part alone). In tests on a few insulators and semiconductors, a line moved by 0.03 eV on average and 0.16 at most with the holes twice as far apart, at the same coverage (21 holes, in PBEsol); by 0.03 eV on average and 0.10 at most with a thicker slab (9 holes, in PBEsol); by 0.01 eV on average and 0.08 at most with a finer k-mesh (15 holes, in PBEsol); by 0.03 eV on average and 0.13 at most with a cutoff of 600 eV and exact projectors (9 holes, in r²SCAN). Between our thin slabs of one compound, the distance of the substrate's own lines from each other varies by up to about 0.4 eV (0.7 in SrTiO₃). No shift of a surface species from a free molecule was checked against measurements, and such a one also has the error of the face's vacuum level. The lines are for this coverage, and include the field of the species in the other cells. In three PBEsol tests outside metals, a quarter of the coverage moved a line by 0.14 to 0.37 eV, or 14 to 27% of the species' change to the vacuum level. A line also depends on its structure: bonds 0.02 Å shorter moved one molecule's Hf 4f by 0.22 eV.", "substrate": {"about": "Its own lines are of a hole on one atom near the clean slab's middle, which is only 4 Å under its outermost atoms, moved by their initial-state shifts to the mean of that element's atoms there.", "binding_energy_eV": {"In 3d5/2": {"r²SCAN": 449.01, "HSE06": 448.97, "PBEsol": 448.91}, "Ga 2p3/2": {"r²SCAN": 1121.79, "HSE06": 1121.81, "PBEsol": 1121.62}, "As 3d5/2": {"r²SCAN": 45.48, "HSE06": 45.52, "PBEsol": 45.56}}, "electronic_permittivity_in_the_slab's_middle_in_r²SCAN": 12.0, "change_of_the_vacuum_level_from_the_clean_face's_in_r²SCAN_eV": 0.41}, "lines": [{"line": "Hf 4f7/2", "atom": "Hf1", "which_is": "Hf in HfCl4, bonded to 4 Cl, and to As of the surface", "atoms_like_it_with_itself": 1, "bond_lengths_ang": {"Cl": [2.32, 2.37, 2.41, 2.5], "surface As": [2.67]}, "height_over_the_clean_face's_outermost_heavy_atom_ang": 1.9, "doubt": "Its energy was slow to settle, probably as electrons drifted into a level that the hole pulls down. So every functional's value may include some or all of that transfer, and a measured line may be split, or lie higher. ", "binding_energy_eV": {"r²SCAN": 21.89, "HSE06": 21.92, "PBEsol": 21.45}, "shifts": [{"from": "free HfCl4's Hf bonded to 4 Cl", "eV": {"r²SCAN": -2.38, "HSE06": -2.35, "PBEsol": -2.44}, "initial-state_part_in_r²SCAN_eV": -0.14, "final-state_part_in_r²SCAN_eV": -2.24}], "in_r²SCAN": {"bader_charge_without_and_with_the_hole_e": [2.25, 2.09], "species'_gain_of_bader_electrons_with_the_hole": 0.63, "correction_for_the_hole's_images_already_included_eV": 2.24}}, {"line": "Cl 2p3/2", "atom": "Cl2", "which_is": "Cl in HfCl4, bonded to Hf, and to Ga of the surface", "atoms_like_it_with_itself": 1, "bond_lengths_ang": {"Hf": [2.5], "surface Ga": [2.5]}, "height_over_the_clean_face's_outermost_heavy_atom_ang": 1.2, "binding_energy_eV": {"r²SCAN": 203.79, "HSE06": 203.78, "PBEsol": 203.76}, "shifts": [{"from": "free HfCl4's Cl bonded to Hf", "eV": {"r²SCAN": -2.34, "HSE06": -2.37, "PBEsol": -2.38}, "initial-state_part_in_r²SCAN_eV": -0.32, "final-state_part_in_r²SCAN_eV": -2.02}], "in_r²SCAN": {"bader_charge_without_and_with_the_hole_e": [-0.67, -0.01], "species'_gain_of_bader_electrons_with_the_hole": 0.26, "correction_for_the_hole's_images_already_included_eV": 2.24}}, {"line": "Cl 2p3/2", "atom": "Cl3", "which_is": "Cl in HfCl4, bonded to Hf, and to In of the surface", "atoms_like_it_with_itself": 1, "bond_lengths_ang": {"Hf": [2.41], "surface In": [2.83]}, "height_over_the_clean_face's_outermost_heavy_atom_ang": 1.7, "binding_energy_eV": {"r²SCAN": 204.26, "HSE06": 204.26, "PBEsol": 204.18}, "shifts": [{"from": "free HfCl4's Cl bonded to Hf", "eV": {"r²SCAN": -1.87, "HSE06": -1.89, "PBEsol": -1.96}, "initial-state_part_in_r²SCAN_eV": -0.02, "final-state_part_in_r²SCAN_eV": -1.85}], "in_r²SCAN": {"bader_charge_without_and_with_the_hole_e": [-0.64, 0.03], "species'_gain_of_bader_electrons_with_the_hole": 0.27, "correction_for_the_hole's_images_already_included_eV": 2.31}}, {"line": "Cl 2p3/2", "atom": "Cl4", "which_is": "Cl in HfCl4, bonded to Hf", "atoms_like_it_with_itself": 2, "bond_lengths_ang": {"Hf": [2.37]}, "height_over_the_clean_face's_outermost_heavy_atom_ang": 2.5, "binding_energy_eV": {"r²SCAN": 203.6, "HSE06": 203.61, "PBEsol": 203.58}, "shifts": [{"from": "free HfCl4's Cl bonded to Hf", "eV": {"r²SCAN": -2.53, "HSE06": -2.54, "PBEsol": -2.56}, "initial-state_part_in_r²SCAN_eV": -0.72, "final-state_part_in_r²SCAN_eV": -1.81}], "in_r²SCAN": {"bader_charge_without_and_with_the_hole_e": [-0.63, 0.04], "species'_gain_of_bader_electrons_with_the_hole": 0.26, "correction_for_the_hole's_images_already_included_eV": 2.41}}, {"line": "As 3d5/2", "atom": "As5", "which_is": "surface As bonded to 2 Ga and In, and to Hf of the species", "atoms_like_it_with_itself": 1, "bond_lengths_ang": {"Ga": [2.47, 2.51], "In": [2.64], "species Hf": [2.67]}, "height_over_the_clean_face's_outermost_heavy_atom_ang": -0.5, "binding_energy_eV": {"r²SCAN": 45.71, "HSE06": 45.8, "PBEsol": 45.76}, "shifts": [{"from": "the substrate's own line", "eV": {"r²SCAN": 0.24, "HSE06": 0.28, "PBEsol": 0.2}, "initial-state_part_in_r²SCAN_eV": 0.08, "final-state_part_in_r²SCAN_eV": 0.16}], "in_r²SCAN": {"bader_charge_without_and_with_the_hole_e": [-0.92, -0.9], "correction_for_the_hole's_images_already_included_eV": 2.07}}, {"line": "In 3d5/2", "atom": "In6", "which_is": "surface In bonded to 3 As, and to Cl of the species", "atoms_like_it_with_itself": 1, "bond_lengths_ang": {"As": [2.59, 2.61, 2.63], "species Cl": [2.83]}, "height_over_the_clean_face's_outermost_heavy_atom_ang": -0.5, "binding_energy_eV": {"r²SCAN": 449.28, "HSE06": 449.26, "PBEsol": 449.13}, "shifts": [{"from": "the substrate's own line", "eV": {"r²SCAN": 0.27, "HSE06": 0.29, "PBEsol": 0.22}, "initial-state_part_in_r²SCAN_eV": 0.09, "final-state_part_in_r²SCAN_eV": 0.18}], "in_r²SCAN": {"bader_charge_without_and_with_the_hole_e": [0.82, 0.92], "correction_for_the_hole's_images_already_included_eV": 2.04}}, {"line": "Ga 2p3/2", "atom": "Ga7", "which_is": "surface Ga bonded to 3 As, and to Cl of the species", "atoms_like_it_with_itself": 1, "bond_lengths_ang": {"As": [2.44, 2.45, 2.46], "species Cl": [2.5]}, "height_over_the_clean_face's_outermost_heavy_atom_ang": -0.6, "binding_energy_eV": {"r²SCAN": 1121.84, "HSE06": 1121.88, "PBEsol": 1121.66}, "shifts": [{"from": "the substrate's own line", "eV": {"r²SCAN": 0.05, "HSE06": 0.06, "PBEsol": 0.04}, "initial-state_part_in_r²SCAN_eV": -0.17, "final-state_part_in_r²SCAN_eV": 0.22}], "in_r²SCAN": {"bader_charge_without_and_with_the_hole_e": [0.78, 0.72], "correction_for_the_hole's_images_already_included_eV": 2.04}}], "agreement_of_the_functionals": {"shifts_whose_sign_they_agree_on": 6, "shifts_whose_sign_they_disagree_on": 0, "other_shifts_within_0.1_eV_of_zero_in_one_or_more": 1, "their_mean_span": "0.06 eV, or 4% of the shifts' mean size"}, "clean_face's_top_atoms'_binding_energies_in_r²SCAN_eV": ["As bonded to Ga and 2 In, 0.0 Å deep: 45.30", "In bonded to 3 As, 0.7 Å deep: 449.34", "Ga bonded to 3 As, 0.8 Å deep: 1121.99", "As bonded to 2 Ga and In, 0.2 Å deep: 45.30"], "structure": {"about": "In Å, with z along the outward normal. The atoms with lines are numbered, and the rest of the species and the slab's nearest atoms follow.", "cell_ang": [[10.16, 0.0, 0.0], [-0.061, 14.347, 0.0], [0.0, 0.0, 23.0]], "atoms": ["Hf1 0.00 0.00 0.00", "Cl2 -0.47 2.37 -0.64", "Cl3 2.36 0.44 -0.12", "Cl4 0.38 -2.25 0.65", "As5 -0.90 -0.92 -2.35", "In6 3.50 1.65 -2.42", "Ga7 0.23 3.87 -2.51", "Cl -1.50 0.35 1.74", "As 2.62 4.06 -2.05", "As -0.80 2.49 -4.26", "As -0.72 6.04 -1.84", "Ga -3.33 -0.74 -2.72", "Ga 0.04 0.21 -4.38", "As 2.49 0.18 -4.33", "As 6.04 1.32 -1.83", "In 0.30 -3.26 -2.56"]}, "run_times": ["the ground state of a slab in VASP, in PBEsol and then r²SCAN, with its answer to a field (65 atoms): 1,256 s on 16 vCPUs (AMD EPYC).", "the ground state of a slab in VASP, in PBEsol and then r²SCAN and then HSE06 (65 atoms): 2,393 s on 16 vCPUs (Intel Xeon).", "a core hole of a slab in VASP, in PBEsol and then r²SCAN, 7 runs (65 atoms): 496 to 742 s each on 16 vCPUs (AMD EPYC).", "a core hole of a slab in VASP, in PBEsol and then r²SCAN and then HSE06, 7 runs (65 atoms): 1,061 to 1,898 s each on 16 vCPUs (AMD EPYC, Intel Xeon)."]}